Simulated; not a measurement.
{"formula": "SnB12H12", "space_group": "C2/c", "property": "electric field gradients and quadrupole couplings", "method": {"name": "r²SCAN", "program": "dft", "known_error": "In our tests on 74 crystals, 83 quadrupole couplings of various elements lay typically 10% from the measured ones, and within 25% four times in five, though small ones can be far off."}, "notes": ["The gradients are for atoms at rest. Vzz is the tensor's principal value of largest size. A coupling is the size of eQVzz/h, for the isotope's tabulated quadrupole moment Q (Stone, IAEA, INDC(NDS)-0833, 2021). A site's number counts its element's sites in the structure's order.", "Spin–orbit coupling is left out, which can move the gradients at and beside Sn. In our tests it moved some heavy elements' by next to nothing, and Bi's in Bi₂Se₃ by over half.", "Our tests had no ²H.", "The remaining notes are on the crystal's structure and ground state.", "The gap in r²SCAN is typically 20 to 30% too narrow, by our tests."], "structure": {"cell": {"a": 7.11, "b": 12.98, "c": 10.674, "beta": 90.51}, "sites": [["Sn", "4e", 0, 0.1791, 0.25], ["B", "8f", 0.0361, 0.1671, 0.9068], ["B", "8f", 0.0806, 0.0564, 0.8136], ["B", "8f", 0.0806, 0.2786, 0.8141], ["B", "8f", 0.1517, 0.2349, 0.6637], ["B", "8f", 0.1544, 0.0982, 0.6622], ["B", "8f", 0.2237, 0.1672, 0.7994], ["H", "8f", 0.0646, 0.1669, 0.0178], ["H", "8f", 0.1151, 0.3344, 0.1622], ["H", "8f", 0.1391, 0.3572, 0.8581], ["H", "8f", 0.1428, 0.0203, 0.3612], ["H", "8f", 0.2363, 0.4491, 0.3986], ["H", "8f", 0.2418, 0.2157, 0.3997]], "relaxed_in": "r²SCAN", "starting_structure": "a guess, made by putting other elements into another crystal's structure, and relaxing or resizing it with learned potentials"}, "values": {"sites": {"Sn": {"Vzz_1e21_V_per_m2": 4.96, "asymmetry": 0.13}, "B1": {"Vzz_1e21_V_per_m2": -0.63, "asymmetry": 0.34, "Vzz_axis": "towards a neighbouring H", "isotope": "11B", "quadrupole_coupling_size_MHz": 0.622, "highest_NQR_line_MHz": 0.317}, "B2": {"Vzz_1e21_V_per_m2": -0.74, "asymmetry": 0.23, "Vzz_axis": "towards a neighbouring H", "isotope": "11B", "quadrupole_coupling_size_MHz": 0.728, "highest_NQR_line_MHz": 0.367}, "B3": {"Vzz_1e21_V_per_m2": -0.95, "asymmetry": 0.19, "Vzz_axis": "towards a neighbouring H", "isotope": "11B", "quadrupole_coupling_size_MHz": 0.931, "highest_NQR_line_MHz": 0.469}, "B4": {"Vzz_1e21_V_per_m2": -0.49, "asymmetry": 0.23, "Vzz_axis": "towards a neighbouring H", "isotope": "11B", "quadrupole_coupling_size_MHz": 0.478, "highest_NQR_line_MHz": 0.241}, "B5": {"Vzz_1e21_V_per_m2": -1.18, "asymmetry": 0.01, "Vzz_axis": "towards a neighbouring H", "isotope": "11B", "quadrupole_coupling_size_MHz": 1.16, "highest_NQR_line_MHz": 0.578}, "B6": {"Vzz_1e21_V_per_m2": -0.36, "asymmetry": 0.5, "Vzz_axis": "towards a neighbouring H", "isotope": "11B", "quadrupole_coupling_size_MHz": 0.349, "highest_NQR_line_MHz": 0.182}, "H1": {"Vzz_1e21_V_per_m2": 2.12, "asymmetry": 0.02, "isotope": "2H", "quadrupole_coupling_size_MHz": 0.147, "highest_NQR_line_MHz": 0.111}, "H2": {"Vzz_1e21_V_per_m2": 1.82, "asymmetry": 0.11, "isotope": "2H", "quadrupole_coupling_size_MHz": 0.126, "highest_NQR_line_MHz": 0.098}, "H3": {"Vzz_1e21_V_per_m2": 1.95, "asymmetry": 0.04, "isotope": "2H", "quadrupole_coupling_size_MHz": 0.134, "highest_NQR_line_MHz": 0.102}, "H4": {"Vzz_1e21_V_per_m2": 1.95, "asymmetry": 0.06, "isotope": "2H", "quadrupole_coupling_size_MHz": 0.135, "highest_NQR_line_MHz": 0.103}, "H5": {"Vzz_1e21_V_per_m2": 2.02, "asymmetry": 0.01, "isotope": "2H", "quadrupole_coupling_size_MHz": 0.139, "highest_NQR_line_MHz": 0.105}, "H6": {"Vzz_1e21_V_per_m2": 1.87, "asymmetry": 0.1, "isotope": "2H", "quadrupole_coupling_size_MHz": 0.129, "highest_NQR_line_MHz": 0.1}}}, "ground_state": {"method": "r²SCAN", "program": "dft", "energy_above_hull_meV_per_atom": 0, "magnetic_order": "none"}, "notes_on_the_results": {"notes": ["By Löwdin's projections, B2's p orbital along the axis of Vzz holds 0.93 electrons, and the two across it 0.74 each on average; B3's p orbital along the axis of Vzz holds 0.96 electrons, and the two across it 0.73 each on average; B5's p orbital along the axis of Vzz holds 0.98 electrons, and the two across it 0.71 each on average. These counts move charge from anions to cations, so they compare only between sites with like neighbours, and to about 0.03 electron. In our tests such counts followed large changes of a gradient, but not always those of about 10%."]}, "run_times": {"this_property": ["r²SCAN single point with electric field gradients (50 atoms, 81 k-points): 13 s on 16 vCPUs (Intel Xeon).", "r²SCAN single point (50 atoms, 81 k-points): 23 s on 16 vCPUs (Intel Xeon).", "Together these used 9.6 vCPU-minutes."]}}